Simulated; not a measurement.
{"formula": "Sc6SnSe3S2", "space_group": "C2/m", "property": "optical response and colour of a metal", "method": {"name": "r²SCAN", "program": "dft", "known_error": "In our tests on 21 metals, its reflectance near 633 nm missed the measured one by 4 percentage points in the median, but by 19 to 28 in copper, TiN and AuAl₂, and in an earlier test by 38 in VN."}, "notes": ["The spectrum is that of independent particles, without local fields or spin–orbit coupling. The free electrons' damping isn't calculated, but taken as 0.1 eV. The transitions between bands are smeared by 0.1 eV, and their lifetimes, which would smooth peaks and dips, are left out.", "A reflectance is a flat surface's at normal incidence, and the colour is that of its mirror reflection in daylight. They and ε are means over polarisations. The film is free-standing and has that mean ε, and the sunlight is AM1.5G. The sphere is far smaller than the wavelength, and a value for a range is a mean over photon energy.", "The lowest plasmon is taken as the first energy at which ε₁ rises through zero with an ε₂ under 2, or under 5 if that zero is sharp. The strongest peak of energy loss can lie far higher. Over 8 eV ε₁ often grazes zero, so the plasmon can be many eV wide, and another zero could have counted. Its energy hasn't been tested against measurement."], "values": {"unscreened_plasma_energy_of_free_electrons_eV": 2.63, "least_unscreened_plasma_energy_over_polarisations_eV": 1.96, "polarisation_of_plasmon_and_onset": "in the direction in which the crystal conducts best", "lowest_plasmon_eV": 17.92, "interband_onset_eV": null, "reflectance_percent": {"450 nm": 31, "550 nm": 39, "633 nm": 43, "650 nm": 43}, "permittivity_at_633_nm": {"ε1": -0.28, "ε2": 9.4}, "interband_ε2": {"0.5 eV": 78, "0.75 eV": 29, "1 eV": 20, "1.25 eV": 14, "1.5 eV": 11, "2 eV": 9.2, "3 eV": 5.7, "5 eV": 7.6}, "plasmonic_quality_−ε1/ε2_at_633_nm": 0.03, "colour_CIELAB": {"L*": 69, "a*": 0, "b*": 10, "C*": 10}, "sunlight_absorbed_by_an_opaque_piece_percent": 51, "daylight_through_a_10_nm_film_percent": 46, "width_of_hyperbolic_range_eV": 0.0, "absorption_of_a_small_sphere_in_water_um2_per_um3": {"400 to 700 nm": 26, "700 to 1350 nm": 11}, "mean_interband_ε2_from_800_to_2500_nm": 26}, "structure": {"cell": {"a": 16.886, "b": 3.827, "c": 7.778, "beta": 103.47}, "sites": [["Sc", "4i", 0.172, 0, 0.1099], ["Sc", "4i", 0.1754, 0, 0.5713], ["Sc", "4i", 0.492, 0, 0.7364], ["Sn", "2a", 0, 0, 0], ["Se", "2c", 0, 0, 0.5], ["Se", "4i", 0.3355, 0, 0.168], ["S", "4i", 0.3321, 0, 0.6613]], "relaxed_in": "r²SCAN", "starting_structure": "a calculated one from the Alexandria database"}, "ground_state": {"method": "r²SCAN", "program": "dft", "energy_above_hull_meV_per_atom": 82, "magnetic_order": "none"}, "notes_on_the_results": {"notes": ["The free electrons' plasma energy is 2.63 eV (3.5 along b, 2.1 perpendicular to the bc plane and 2.0 along c). The plasmon is given for light polarised in the direction in which the crystal conducts best. That polarisation's ε₁ first rises through zero at 2.36 eV, but with an ε₂ of 6.2 that is too damped to count as a plasmon. The lowest zero that is sharp, or has little loss, is the plasmon at 17.92 eV.", "Up to 8 eV, the mean ε₂ of the transitions between bands has a local peak of 7.8 at 4.9 eV. For light polarised in the direction in which the crystal conducts best, the ε₂ of the transitions between bands is already over 1 at 0.3 eV, the lowest energy that is looked at, so no onset is given. A clear window, in which it stays under 1 just above the plasmon, is looked for only where the plasmon lies under 5 eV.", "At 633 nm, by axis, ε is −2.8 + 10i at 5° from c, −0.67 + 8.3i along b and 2.7 + 10i nearly perpendicular to the bc plane. Depending on the polarisation, the reflectance runs from 38 to 49%, a contrast of 11 points.", "Between 0.5 and 5 eV, a small sphere of it in water absorbs with its most prominent peak at 3.12 eV, where its cross-section for each volume is 32 μm² per μm³ and ε is 0.56 + 5.9i for the polarisation that absorbs most. By 5 eV that cross-section has risen further, to 40. The sphere's plasmon needs ε₁ near −3.5 and a small ε₂.", "From 1.58 eV to 2.49 eV, ε₁ is negative for one polarisation and positive for another, and that is the widest of several such stretches. But to count as hyperbolic it has to be larger in size than ε₂ in both, and no such range is 0.05 eV wide. Within that stretch it comes nearest at 1.76 eV, where ε is −4.3 + 13i at 4° from c and 2.8 + 8.9i nearly perpendicular to the bc plane."]}, "run_times": {"this_property": ["r²SCAN single point with independent-particle optics (12 atoms, 288 k-points, 144-point k-mesh for the optics, 171 bands, k·p interpolation between the k-points): 85 s on 16 vCPUs (Intel Xeon)."]}}